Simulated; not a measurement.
{"formula": "Sr2Hf7O16", "space_group": "R-3", "property": "band gap under pressure", "method": {"name": "r²SCAN, from cells of slightly less and more volume with the shape and atoms relaxed, at 0 K", "program": "dft", "known_error": "In our tests of r²SCAN on nine mostly stiff crystals without moments, the gap's dE/d ln V was on average 1.0 eV from the measured one and its dE/dP 7 meV per GPa, though a soft crystal's error per GPa can be many times that."}, "notes": ["The slopes leave out spin–orbit coupling, which can change them.", "The remaining notes are on the crystal's structure and ground state.", "The gap in r²SCAN is typically 20 to 30% too narrow, by our tests."], "caution": "Some of these results are doubtful; see the notes after them.", "values": {"gap_slope_with_pressure_meV_per_GPa": 14.7, "gap_slope_with_log_volume_eV": -2.9, "least_direct_gap_slope_with_log_volume_eV": null, "hydrostatic_bulk_modulus_GPa": 198}, "structure": {"cell": {"a": 6.376, "c": 26.664}, "sites": [["Sr", "6c", 0, 0, 0.3337], ["Hf", "3a", 0, 0, 0], ["Hf", "18f", 0.0022, 0.3703, 0.8848], ["O", "6c", 0, 0, 0.2362], ["O", "6c", 0, 0, 0.4296], ["O", "18f", 0.0053, 0.2785, 0.9574], ["O", "18f", 0.0129, 0.2864, 0.1367]], "relaxed_in": "r²SCAN", "starting_structure": "a calculated one from the Materials Project"}, "ground_state": {"method": "r²SCAN", "program": "dft", "energy_above_hull_meV_per_atom": 4, "band_gap_eV": 5.02, "band_gap_with_spin_orbit_eV": 5.01, "magnetic_order": "none"}, "notes_on_the_results": {"notes": ["With 2% less and more volume (steps of 0.02 in ln V), and the shape and atoms relaxed, the pressure changes by +4.12 and −3.78 GPa, which is a bulk modulus of 198 GPa. Each 1% of volume changes a by 0.34% and c by 0.32%.", "The r²SCAN gap changes by +55 meV when squeezed and by −61 meV when stretched, so dE/d ln V is −2.90 eV and dE/dP is 14.7 meV per GPa.", "The least direct gap changes by +43 meV when squeezed and by −53 meV when stretched. Those make no single slope. The squeezed side alone gives a dE/d ln V of −2.14 eV and the stretched side −2.65, and neither counts as a result."]}, "run_times": {"this_property": ["r²SCAN relaxation in a fixed cell, 5 runs (25 atoms, 196 k-points): from 21 s (2 steps) to 36 s (5 steps) on 16 vCPUs (AMD EPYC), summing to 2.4 min.", "r²SCAN single point with band energies, 3 runs (25 atoms, 32 k-points, bands at 38 k-points): 11 to 15 s each on 16 vCPUs (AMD EPYC), summing to 38 s.", "Together these used 49 vCPU-minutes."]}}